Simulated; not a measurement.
{"formula": "LaScIr2Al", "space_group": "I-4m2", "property": "Mössbauer parameters", "of": {"nucleus": "193Ir"}, "method": {"name": "r²SCAN", "program": "dft", "known_error": "These runs use's own PAW data, which differ from the ground state's."}, "notes": ["Spin–orbit coupling is left out, which can move the gradients at and beside Ir. In our tests it moved some heavy elements' by next to nothing, and Bi's in Bi₂Se₃ by over half.", "Where the asymmetry is near 1, the signs and Vzz's axis say little."], "values": {"sites": {"Ir": {"isomer_shift_mm_per_s": 2.05, "quadrupole_splitting_mm_per_s": 4.47, "Vzz_1e21_V_per_m2": 25.1, "asymmetry": 0.99}}}, "structure": {"cell": {"a": 4.162, "c": 11.729}, "sites": [["La", "2a", 0, 0, 0], ["Sc", "2c", 0, 0.5, 0.25], ["Ir", "4e", 0, 0, 0.3864], ["Al", "2d", 0, 0.5, 0.75]], "relaxed_in": "r²SCAN", "starting_structure": "a calculated one from the Alexandria database"}, "ground_state": {"method": "r²SCAN", "program": "dft", "energy_above_hull_meV_per_atom": 44, "magnetic_order": "none"}, "notes_on_the_results": {"notes": ["The parameters are for atoms at rest. Velocities are for the γ ray of 73 keV. The splitting has the sign of eQVzz, for the ground level's tabulated quadrupole moment Q of +751 mb (Stone, IAEA, INDC(NDS)-0833, 2021).", "At Ir the asymmetry is so near 1 that the quadrupole splitting and Vzz have no sign.", "By Löwdin's projections in the DFT code, Ir's d orbitals hold 8.18 electrons, and dxy + dx²−y² − (dxz + dyz)/2 − dz² is −0.09, with z along the axis of Vzz. These counts move charge from anions to cations, so they compare only between sites with like neighbours, and to about 0.03 electron. A positive imbalance makes Vzz more positive, but uneven p orbitals, which aren't counted, often outweigh it.", "The isomer shift is against Ir metal, from the density at the nucleus by a straight line that is fitted to the measured shifts of 7 sites. So few sites make the known error itself unsure, and five of them are complex ions, which we calculated in salts of our own choice."]}, "run_times": {"this_property": ["r²SCAN single point with electric field gradients (5 atoms, 4,000 k-points): 39 s on 4 vCPUs (Intel Xeon).", "r²SCAN single point with electric field gradients on a coarser k-mesh as a check (5 atoms, 1,944 k-points): 52 s on 4 vCPUs (Intel Xeon).", "r²SCAN single point (5 atoms, 864 k-points): 19 s on 4 vCPUs (AMD EPYC).", "Together these used 7.3 vCPU-minutes."]}}